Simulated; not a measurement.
{"formula": "LaHBr2", "space_group": "P6_3/mmc", "property": "relaxed structure and formation energy", "method": {"name": "r²SCAN+rVV10", "program": "dft", "known_error": "On layered crystals in our tests, it missed measured formation enthalpies by 0.08 eV per atom and volumes by 1.9% on average. Its competing phases and elements may have used one too. Put on one zero, their energies agreed within 0.13 meV per atom in nine of ten, but about one magnetic run in fifty ended in another state."}, "notes": ["A learned potential took the relaxation's first steps, and DFT finished it. No distortion of lower symmetry was looked for, except any that an order of spins or orbitals brings, so the crystal may be unstable against one.", "The hull is built from a list of measured and predicted phases of these elements, in the same method. Most of those were relaxed by a learned potential and then loosely by DFT, which in a few left the potential's cell as it was.", "The formation energy leaves out zero-point energy, which matters with so much hydrogen.", "The formation energy is relative to double hcp La, H₂ molecules and solid Br₂.", "Our list of phases has no other structure of this formula, so none was compared.", "The gap of a halide in r²SCAN+rVV10 is typically 25 to 35% too narrow, by our tests."], "values": {"formation_energy_eV_per_atom": -1.835, "energy_above_hull_meV_per_atom": 0, "cohesive_energy_eV_per_atom": 4.22, "band_gap_eV": 4.19, "gap_is_direct": true, "least_direct_gap_eV": 4.19, "density_g_per_cm3": 4.91, "volume_Å3_per_atom": 25.35, "magnetic_order": "none", "dimensions_of_bonding": 2, "is_polar": false, "nearest_neighbours_Å": {"La–H": 2.36, "La–Br": 3.07}, "neighbours": {"La": "3 H at 2.36 Å and 6 Br at 3.07 Å", "H": "3 La at 2.36 Å", "Br": "3 La at 3.07 Å"}, "lowest_mixture_of_other_formulas": [{"formula": "LaBr3", "space_group": "P6_3/m", "share_of_atoms": 0.5, "formation_energy_eV_per_atom": -2.301, "structure_is_from": "the Materials Project"}, {"formula": "LaH2Br", "space_group": "R-3m", "share_of_atoms": 0.5, "formation_energy_eV_per_atom": -1.284, "structure_is_by_analogy": true}], "energy_above_that_mixture_meV_per_atom": -43}, "structure": {"cell": {"a": 4.096, "c": 13.96}, "sites": [["La", "2b", 0, 0, 0.25], ["H", "2c", "1/3", "2/3", 0.25], ["Br", "4f", "1/3", "2/3", 0.6103]], "relaxed_in": "r²SCAN+rVV10", "before_relaxation": {"source": "a calculated one from the Materials Project", "space_group": "P6_3/mmc", "cell": {"a": 4.115, "c": 14.832}, "sites": [["La", "2b", 0, 0, 0.25], ["H", "2c", "1/3", "2/3", 0.25], ["Br", "4f", "1/3", "2/3", 0.6185]]}}, "notes_on_the_results": {"notes": ["Through its 3 H and 6 Br, La shares faces with 6 La.", "The strongest bonds, judged by their lengths, form layers, and the shortest contact between those is Br–Br at 3.88 Å.", "No moments survive from a start with parallel spins.", "The band gap is direct, at Γ."]}, "run_times": {"relaxation_and_ground_state": ["r²SCAN+rVV10 single point (8 atoms, 72 k-points, spin-polarised): 15 s on 4 vCPUs (Intel Xeon).", "r²SCAN+rVV10 relaxation (8 atoms, 72 k-points, 6 steps): 14 s on 4 vCPUs (AMD EPYC).", "r²SCAN+rVV10 relaxation (8 atoms, 243 k-points, 2 steps): 6 s on 16 vCPUs (AMD EPYC).", "r²SCAN+rVV10 single point with band energies, 2 runs (8 atoms, 72 k-points): 7 s (bands at 3 k-points) and 10 s (bands at 46 k-points) on 4 vCPUs (AMD EPYC).", "Together these used 4.7 vCPU-minutes."]}}